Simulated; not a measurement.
{"formula": "Rb2Al2Sb2O7", "space_group": "P-3m1", "property": "electric field gradients and quadrupole couplings", "method": {"name": "r²SCAN", "program": "dft", "known_error": "In our tests on 74 crystals, 83 quadrupole couplings of various elements lay typically 10% from the measured ones, and within 25% four times in five, though small ones can be far off."}, "notes": ["The gradients are for atoms at rest. Vzz is the tensor's principal value of largest size. A coupling is the size of eQVzz/h, for the isotope's tabulated quadrupole moment Q (Stone, IAEA, INDC(NDS)-0833, 2021). A site's number counts its element's sites in the structure's order.", "Spin–orbit coupling is left out, which can move the gradients at and beside Sb. In our tests it moved some heavy elements' by next to nothing, and Bi's in Bi₂Se₃ by over half.", "The remaining notes are on the crystal's structure and ground state.", "The gap in r²SCAN is typically 20 to 30% too narrow, by our tests."], "structure": {"cell": {"a": 5.686, "c": 8.399}, "sites": [["Rb", "2d", "1/3", "2/3", 0.4071], ["Al", "2c", 0, 0, 0.2037], ["Sb", "2d", "1/3", "2/3", 0.848], ["O", "1a", 0, 0, 0], ["O", "6i", 0.1679, 0.8321, 0.7202]], "relaxed_in": "r²SCAN", "starting_structure": "a calculated one from the Materials Project"}, "values": {"sites": {"Rb": {"Vzz_1e21_V_per_m2": 2.18, "asymmetry": 0.0, "isotope": "87Rb", "quadrupole_coupling_size_MHz": 7.05, "highest_NQR_line_MHz": 3.52}, "Al": {"Vzz_1e21_V_per_m2": -0.74, "asymmetry": 0.0, "isotope": "27Al", "quadrupole_coupling_size_MHz": 2.62, "highest_NQR_line_MHz": 0.787}, "Sb": {"Vzz_1e21_V_per_m2": -33.8, "asymmetry": 0.0, "Vzz_axis": "along c", "isotope": "121Sb", "quadrupole_coupling_size_MHz": 443, "highest_NQR_line_MHz": 133}, "O1": {"Vzz_1e21_V_per_m2": 3.24, "asymmetry": 0.0, "isotope": "17O", "quadrupole_coupling_size_MHz": 2.01, "highest_NQR_line_MHz": 0.602}, "O2": {"Vzz_1e21_V_per_m2": 7.6, "asymmetry": 0.15, "isotope": "17O", "quadrupole_coupling_size_MHz": 4.71, "highest_NQR_line_MHz": 1.41}}}, "ground_state": {"method": "r²SCAN", "program": "dft", "energy_above_hull_meV_per_atom": 0, "magnetic_order": "none"}, "notes_on_the_results": {"notes": ["By Löwdin's projections, Sb's p orbital along the axis of Vzz holds 0.92 electrons, and the two across it 0.54 each on average. These counts move charge from anions to cations, so they compare only between sites with like neighbours, and to about 0.03 electron. In our tests such counts followed large changes of a gradient, but not always those of about 10%."]}, "run_times": {"this_property": ["r²SCAN single point with electric field gradients (13 atoms, 240 k-points): 8 s on 4 vCPUs (AMD EPYC).", "r²SCAN single point (13 atoms, 240 k-points): 10 s on 4 vCPUs (AMD EPYC).", "Together these used 72 vCPU-seconds."]}}